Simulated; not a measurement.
{"formula": "CaNiP4O12", "space_group": "C2/c", "property": "effective masses", "method": {"name": "r²SCAN+U without spin–orbit coupling or phonons, as the bare bands' conductivity masses, averaged over each edge's carriers at 300 K", "program": "The DFT code and BoltzTraP2 26.3.1"}, "notes": ["A carrier's mass is the harmonic mean over directions.", "The distance to the next band is the least at one k-point, among the states within 0.1 eV of the edge.", "The moments are held in their order, which a real crystal may have lost at 300 K. Another order, even of nearly the same energy, can halve or double a heavy mass.", "Values are capped at 50 mₑ. A heavier mass is only rough, and the interpolation's noise can make it far too light.", "These masses can depend strongly on the U, and with the same U two codes differed by a quarter in one of our tests. Real carriers in such a crystal may hop as small polarons, which are left out.", "Coordinates of k are in the reciprocal axes of the conventional cell.", "The remaining notes are on the crystal's structure and ground state.", "In our tests on oxides of divalent Mn or Ni, the gap in r²SCAN with a U was mostly too narrow, by up to 1.8 eV.", "r²SCAN+U can choose the wrong magnetic order, or give one to a crystal that really has none."], "caution": "Some of these results are doubtful; see the notes after them.", "structure": {"cell": {"a": 12.15, "b": 8.711, "c": 9.785, "beta": 118.21}, "sites": [["Ca", "4e", 0, 0.5509, 0.25], ["Ni", "4c", 0.25, 0.25, 0], ["P", "8f", 0.0024, 0.2195, 0.4704], ["P", "8f", 0.1919, 0.0017, 0.6975], ["O", "8f", 0.0393, 0.3609, 0.4209], ["O", "8f", 0.0583, 0.2346, 0.9266], ["O", "8f", 0.0863, 0.1188, 0.1789], ["O", "8f", 0.1227, 0.1121, 0.5512], ["O", "8f", 0.2119, 0.4163, 0.8289], ["O", "8f", 0.2356, 0.0849, 0.845]], "relaxed_in": "r²SCAN+U (U = 2.4 eV on Ni)", "starting_structure": "a calculated one from the Materials Project"}, "values": {"electron_mass_mₑ": "over 50", "electron_masses_by_direction_mₑ": {"at 4° from a": "over 50", "along b": "over 50", "at 4° from the normal to the ab plane": "over 50"}, "electron_density_of_states_mass_mₑ": 28, "effective_density_of_conduction_states_at_300_K_per_cm3": 3.6e+21, "conduction_bottom_at": "zone-boundary point k = (1, 0, −0.5)", "distance_to_the_next_conduction_band_of_its_spin_eV": 0.1, "hole_mass_mₑ": 4.9, "hole_masses_by_direction_mₑ": {"along c": 3.0, "along b": 3.8, "normal to the bc plane": "over 50"}, "hole_density_of_states_mass_mₑ": 13, "effective_density_of_valence_states_at_300_K_per_cm3": 1.2e+21, "valence_top_at": "zone-boundary point k = (1, 0, 0)", "distance_to_the_next_valence_band_of_its_spin_eV": 0.0}, "ground_state": {"method": "r²SCAN+U", "program": "dft", "energy_above_hull_meV_per_atom": 2, "magnetic_order": "antiferromagnetic"}, "notes_on_the_results": {"notes": ["The conduction band comes within 0.02 eV of its bottom at the zone-boundary point k = (1, 0, 0) too.", "Electrons, whose edge lies at the zone-boundary point k = (1, 0, −0.5): 880 mₑ at 4° from a, 1400 along b and 2800 at 4° from the normal to the ab plane, with a harmonic mean of 1300. Their band comes within 0.02 eV of that edge at the zone-boundary point k = (1, 0, 0), where the gap counts as direct. Their density-of-states mass, with all bands and valleys, is 27.6 mₑ. At the edge's own wavevector, the next band of its spin lies 0.12 eV higher. Among the states within 0.1 eV of the edge, that vertical distance falls to about 0.10 eV.", "Holes, whose edge lies at the zone-boundary point k = (1, 0, 0): 3.00 mₑ along c, 3.75 along b and 130 normal to the bc plane, with a harmonic mean of 4.94. Their density-of-states mass, with all bands and valleys, is 13.2 mₑ. At the edge's own wavevector, the next band of its spin lies 0.09 eV lower. Among the states within 0.1 eV of the edge, that vertical distance falls to zero."], "on_the_method": {"known_error": "We have no test on magnets or on bands as narrow as its electrons' and holes', whose masses depend strongly on the functional and the U, and whose real carriers often hop as small polarons."}}, "run_times": {"this_property": ["r²SCAN+U single point with band energies, 5 runs (36 atoms, 84 k-points, spin-polarised): from 76 s (bands at 74 k-points) to 3.6 min (bands at 320 k-points) on 16 vCPUs (AMD EPYC), summing to 14 min.", "BoltzTraP2, band interpolation and Boltzmann transport (36 atoms, 20 bands, 614 irreducible k-points): 9 s on 4 vCPUs (AMD EPYC).", "Together these used 3.7 vCPU-hours."]}}